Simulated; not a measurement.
{"formula": "K2LiCu3F12", "space_group": "C2", "property": "effective masses", "method": {"name": "r²SCAN without spin–orbit coupling or phonons, as the bare bands' conductivity masses, averaged over each edge's carriers at 300 K", "program": "The DFT code and BoltzTraP2 26.3.1"}, "notes": ["A carrier's mass is the harmonic mean over directions.", "The distance to the next band is the least at one k-point, among the states within 0.1 eV of the edge.", "The moments are held in their order, which a real crystal may have lost at 300 K. Another order, even of nearly the same energy, can halve or double a heavy mass.", "Values are capped at 50 mₑ. A heavier mass is only rough, and the interpolation's noise can make it far too light.", "The remaining notes are on the crystal's structure and ground state.", "r²SCAN can choose the wrong magnetic order, or give one to a crystal that really has none."], "caution": "Some of these results are doubtful; see the notes after them.", "values": {"electron_mass_mₑ": 15, "electron_masses_by_direction_mₑ": {"at 17° from the normal to the ab plane": 6.5, "along b": 23, "at 17° from a": "over 50"}, "electron_density_of_states_mass_mₑ": 14, "effective_density_of_conduction_states_at_300_K_per_cm3": 1.3e+21, "distance_to_the_next_conduction_band_of_its_spin_eV": 0.04, "hole_mass_mₑ": 14, "hole_masses_by_direction_mₑ": {"along b": 12, "at 7° from a": 12, "at 7° from the normal to the ab plane": 21}, "hole_density_of_states_mass_mₑ": 9.5, "effective_density_of_valence_states_at_300_K_per_cm3": 7.3e+20, "distance_to_the_next_valence_band_of_its_spin_eV": 0.01}, "structure": {"cell": {"a": 12.087, "b": 7.116, "c": 7.142, "beta": 125.26}, "sites": [["K", "4c", 0.1384, 0, 0.3724], ["Li", "2a", 0, 0.5729, 0], ["Cu", "2b", 0, 0.5845, 0.5], ["Cu", "4c", 0.2497, 0.3323, 0.0031], ["F", "4c", 0.0859, 0.5908, 0.3531], ["F", "4c", 0.1158, 0.7892, 0.68], ["F", "4c", 0.121, 0.3936, 0.6914], ["F", "4c", 0.1277, 0.7843, 0.066], ["F", "4c", 0.1333, 0.3761, 0.085], ["F", "4c", 0.1836, 0.0832, 0.9325]], "relaxed_in": "r²SCAN", "starting_structure": "a calculated one from the Alexandria database"}, "ground_state": {"method": "r²SCAN", "program": "dft", "energy_above_hull_meV_per_atom": 25, "magnetic_order": "antiferromagnetic"}, "notes_on_the_results": {"notes": ["Electrons: 6.52 mₑ at 17° from the normal to the ab plane, 22.9 along b and 450 at 17° from a, with a harmonic mean of 15.1. Their density-of-states mass, with all bands and valleys, is 13.9 mₑ. At the edge's own wavevector, the next band of its spin lies 0.40 eV higher. Among the states within 0.1 eV of the edge, that vertical distance falls to about 0.04 eV.", "The gap of these bands, 1.01 eV, is well under HSE06's, 3.02, but HSE06 can overstate the gaps of such compounds, so either may be the nearer.", "The magnetic cell is twice as large as the crystal's primitive cell. That folds the bands, so the next band can be the same one, brought from another wavevector.", "The remaining notes are on the crystal's structure and ground state.", "The crystal's relaxation began in space group R-3m with 18 atoms in the primitive cell, and didn't keep that symmetry.", "In rougher runs, whose k-points may differ, another magnetic order lies only 0.6 meV per Cu above the one that is given, and has a gap in r²SCAN that is about 0.4 eV narrower.", "A non-collinear magnetic order, of which none was calculated, is likely to be lower.", "Without a U, the gap in r²SCAN of a compound with moments on an open d shell can be several times too narrow."], "on_the_method": {"known_error": "We have no test on magnets or on bands as narrow as its electrons' and holes', whose masses depend strongly on the functional, and whose real carriers often hop as small polarons."}}, "run_times": {"this_property": ["r²SCAN single point with band energies, 8 runs (36 atoms, 108 k-points, spin-polarised): from 66 s (bands at 20 k-points) to 5.3 min (bands at 238 k-points) on 16 vCPUs (Intel Xeon), summing to 28 min.", "BoltzTraP2, band interpolation and Boltzmann transport (36 atoms, 16 bands, 252 irreducible k-points): 6 s on 4 vCPUs (Intel Xeon).", "Together these used 7.5 vCPU-hours."]}}